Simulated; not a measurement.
{"formula": "K2BiPuS4", "space_group": "P2/m", "property": "band gap", "method": {"name": "HSE06, without phonons or spin–orbit coupling", "program": "dft", "known_error": "We have no test on such magnets, and in our tests on four magnetic dioxides of actinides HSE06 missed the measured gap by 0.3 eV on average."}, "notes": ["Whether the gap is direct is judged in the zone of the magnetic cell, which is twice as large as the crystal's primitive cell and folds its bands.", "Spin–orbit coupling, which is left out, may narrow this gap.", "In our tests on 266 insulators with bismuth, it took 0.45 eV off the gap in the median, and up to 1.7.", "HSE06 with spin–orbit coupling isn't set up here for magnets.", "The remaining notes are on the crystal's structure and ground state.", "A partly filled 5f shell has several states in r²SCAN, and a calculation can end in one that is up to 0.1 eV per atom above the lowest, with another gap and another ranking of the magnetic orders.", "r²SCAN puts the filled 5f levels of plutonium too high and the empty ones too low, so the real gap may be much wider than r²SCAN's.", "The ground state's two gaps alone don't show whether spin–orbit coupling has inverted the bands.", "r²SCAN+rVV10 can choose the wrong magnetic order, or give one to a crystal that really has none."], "caution": "The crystal's structure or ground state is in some doubt; see the notes after the results.", "values": {"band_gap_eV": 2.42, "gap_type": "indirect", "least_direct_gap_eV": 2.52, "band_gap_with_spin_orbit_eV": null}, "structure": {"cell": {"a": 7.142, "b": 4.142, "c": 7.636, "beta": 108.17}, "sites": [["K", "1a", 0, 0, 0], ["K", "1e", 0.5, 0.5, 0], ["Bi", "1f", 0, 0.5, 0.5], ["Pu", "1g", 0.5, 0, 0.5], ["S", "2m", 0.2402, 0, 0.7112], ["S", "2n", 0.2671, 0.5, 0.2913]], "relaxed_in": "r²SCAN+rVV10", "starting_structure": "a calculated one from the Alexandria database"}, "ground_state": {"method": "r²SCAN+rVV10", "program": "dft", "energy_above_hull_meV_per_atom": 0, "band_gap_eV": 1.06, "band_gap_with_spin_orbit_eV": 0.49, "magnetic_order": "antiferromagnetic"}, "notes_on_the_results": {"notes": ["The remaining notes are on the crystal's structure and ground state.", "The ground state's moments on plutonium are the spins alone, without the orbital moments that spin–orbit coupling brings. The real moments on plutonium, and their order, may be quite different, or they may vanish."]}, "run_times": {"this_property": ["HSE06 single point with band energies, 2 runs (16 atoms, 16 k-points, bands at 3 k-points, spin-polarised): 3.6 to 4.3 min each on 16 vCPUs.", "PBEsol+U single point, 2 runs (16 atoms, 6 k-points, spin-polarised): 18 to 20 s each on 4 vCPUs (Intel Xeon).", "PBEsol+U search for the lowest filling of the orbitals (16 atoms, 6 k-points, spin-polarised, light settings): 69 s on 4 vCPUs (Intel Xeon).", "Together these used 2.2 vCPU-hours."]}}